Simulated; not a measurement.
{"formula": "Sc(SeH)Se", "space_group": "Pmn2_1", "property": "relaxed structure and formation energy", "method": {"name": "r²SCAN+rVV10", "program": "dft", "known_error": "On layered crystals in our tests, it missed measured formation enthalpies by 0.08 eV per atom and volumes by 1.9% on average. Its competing phases and elements may have used any of our builds. Put on one zero, their energies agreed within 0.13 meV per atom in nine of ten, but about one magnetic run in fifty ended in another state."}, "notes": ["A learned potential took the relaxation's first steps, and DFT finished it. No distortion of lower symmetry was looked for, except any that an order of spins or orbitals brings, so the crystal may be unstable against one.", "The hull is built from a list of measured and predicted phases of these elements, in the same method. Most of those were relaxed by a learned potential and then loosely by DFT, which in a few left the potential's cell as it was.", "In our tests the cohesive energies of 22 transition metals missed by 0.4 eV per atom on average, and a compound carries its elements' errors in proportion.", "The formation energy leaves out zero-point energy, which matters with so much hydrogen.", "A label such as Se1 counts that element's sites, in the structure's order.", "Our list of phases has no other structure of this formula, so none was compared."], "caution": "Some of these results are doubtful; see the notes after them.", "values": {"formation_energy_eV_per_atom": -1.223, "energy_above_hull_meV_per_atom": 17, "cohesive_energy_eV_per_atom": 4.21, "band_gap_eV": 1.06, "gap_is_direct": false, "least_direct_gap_eV": 1.45, "density_g_per_cm3": 4.02, "volume_Å3_per_atom": 21.05, "magnetic_order": "none", "dimensions_of_bonding": 2, "is_polar": true, "nearest_neighbours_Å": {"H–Se": 1.47, "Sc–Se": 2.66}, "neighbours": {"Sc": "6 Se at 2.66 to 2.74 Å [ScSe₆ octahedron, angles 88 to 95°]", "H": "1 Se at 1.47 Å, facing 2 Se at 3.03 Å (Se–H···Se 124°)", "Se1": "4 Sc (1 at 2.66, 1 at 2.67 and 2 at 2.74 Å)", "Se2": "1 H at 1.47 Å and 2 Sc at 2.72 Å (Sc–Se–Sc 91°)"}, "shortest_distances_of_other_pairs_Å": {"Sc–Sc": 3.86}, "lowest_mixture_of_other_formulas": [{"formula": "Sc2Se3", "space_group": "Fddd", "share_of_atoms": 0.625, "formation_energy_eV_per_atom": -1.976, "structure_is_from": "the Materials Project"}, {"formula": "H2Se", "space_group": "Pbcm", "share_of_atoms": 0.375, "formation_energy_eV_per_atom": -0.012, "structure_is_by_analogy": true}], "energy_above_that_mixture_meV_per_atom": 17}, "structure": {"cell": {"a": 3.888, "b": 8.125, "c": 5.332}, "sites": [["Sc", "2a", 0, 0.1236, 0], ["H", "2a", 0, 0.5976, 0.2638], ["Se", "2a", 0, 0.1143, 0.5012], ["Se", "2a", 0, 0.6434, 0.5306]], "relaxed_in": "r²SCAN+rVV10", "before_relaxation": {"source": "a calculated one from the Alexandria database", "space_group": "Pmn2_1", "cell": {"a": 3.917, "b": 8.857, "c": 5.366}, "sites": [["Sc", "2a", 0, 0.1155, 0], ["H", "2a", 0, 0.6234, 0.2691], ["Se", "2a", 0, 0.1041, 0.5016], ["Se", "2a", 0, 0.6684, 0.5357]]}}, "notes_on_the_results": {"notes": ["Through its 6 Se, Sc shares edges with 6 Sc, and corners with 2 Sc (Sc–Se–Sc 177°).", "The strongest bonds, judged by their lengths, form layers, and the shortest contact between those is H–Se at 3.03 Å.", "The formation energy is relative to hcp Sc (ferromagnetic in r²SCAN+rVV10, unlike the real metal; the moments lower that metal by about 40 meV per Sc atom), H₂ molecules and trigonal Se.", "No moments survive from a start with parallel spins.", "The band gap is indirect, from Γ to a point near k = (0.43, 0, 0). The least direct gap lies at Γ. Here k is in the reciprocal axes of the conventional cell.", "At its size, the gap in r²SCAN+rVV10 is typically 20 to 40% too narrow, by our tests, and can be under half the real one."]}, "run_times": {"relaxation_and_ground_state": ["The learned potential PET-MAD, first guess at the structure, which DFT may not use (8 atoms): 14 s on 4 vCPUs (AMD EPYC).", "r²SCAN+rVV10 single point (8 atoms, 48 k-points, spin-polarised): 16 s on 4 vCPUs (Intel Xeon).", "r²SCAN+rVV10 relaxation (8 atoms, 48 k-points, 9 steps): 20 s on 4 vCPUs (Intel Xeon).", "r²SCAN+rVV10 relaxation (8 atoms, 210 k-points, 4 steps): 21 s on 16 vCPUs (Intel Xeon).", "r²SCAN+rVV10 single point with band energies, 2 runs (8 atoms, 48 k-points): 10 s (bands at 17 k-points) and 13 s (bands at 88 k-points) on 4 vCPUs.", "Together these used 10 vCPU-minutes."]}}